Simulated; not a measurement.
{"formula": "FrZnCrF6", "space_group": "Imma", "property": "orbital make-up of the electronic states", "method": {"name": "r²SCAN+U (U = 1 eV on Cr), with Löwdin's projections of the states", "program": "our DFT code", "known_error": "In our tests on eleven compounds of Cr to Ni, VASP's U, which acts on other orbitals than our DFT code's, gave the d states 1 to 9 points more of the valence edge, in one made the lowest empty state another band's, and moved the d states' centre up by up to 0.4 eV and the anion's p down by up to 0.6 in the five where those were compared, while another choice of orbitals often changes a share by 10 to 60% of itself."}, "notes": ["Our DFT code projects the states on free atoms' orbitals, made orthogonal by Löwdin's method, and our own script averages over energy, so counts and shares are approximate.", "A shell's centre is the mean energy of the middle 80% of its filled states, over all its element's atoms, and its marks are the means around their 10% and 90% points. Its count includes its share of the bonds, so a formally empty shell has one too.", "What a shell has below the lowest energy that is counted, as in the 2s bands of N, O and F, is left out, so its count can be short.", "In our tests against measurement (in arXiv:1505.05245 and arXiv:2007.11150), r²SCAN put the d states of Zn and Cd 1.6 to 3.2 eV too high.", "Energies are from the valence-band top, and states are counted down to −12 eV, or −17 for Zn 3d. A shell may have gaps between its marks, so its centre is a mean and needn't be a level. Weight in a distant band can pull a mark far out, and the centre too.", "The U lowers the filled states of the shell that it acts on and raises the empty ones, so these figures depend on its size.", "The shares of the highest filled and the lowest empty state are means over any states that are degenerate with them. Those within 0.3 eV can differ, since a flatter band nearby can outweigh that state.", "The rest of the states lies in shells that aren't named, such as most elements' outer s, or in no orbital, as between the atoms. Most metals' empty p shells aren't projected on, so their neighbours' counts and shares take in part of that weight.", "The values leave out spin–orbit coupling.", "The remaining notes are on the crystal's structure and ground state.", "Nearly all the compounds of Fr from which the hull is built are copies of like elements' compounds, so a missing competing phase is likelier than usual.", "In our tests on five chlorides and bromides, the gap in r²SCAN with a U was up to 1.5 eV too narrow. We have tested no fluoride, whose gap may be several eV too narrow.", "r²SCAN+U can choose the wrong magnetic order, or give one to a crystal that really has none."], "values": {"filled_shells": {"Zn 3d": {"electrons_per_atom": 10.0, "centre_eV": -3.42, "lower_mark_eV": -5.2, "upper_mark_eV": -1.4}, "Cr 3d": {"electrons_per_atom": 3.8, "centre_eV": -2.08, "lower_mark_eV": -5.5, "upper_mark_eV": -0.1}, "F 2p": {"electrons_per_atom": 5.7, "centre_eV": -3.57, "lower_mark_eV": -5.5, "upper_mark_eV": -1.7}}, "shares_within_0.3_eV_of_the_valence_band_top_percent": {"Cr 3d": 64, "F 2p": 30, "Zn 3d": 2, "the rest": 4}, "shares_within_0.3_eV_of_the_conduction_band_bottom_percent": {"Cr 3d": 79, "F 2p": 12, "the rest": 9}, "shares_of_the_highest_filled_state_percent": {"Cr 3d": 63, "F 2p": 32, "Zn 3d": 2, "the rest": 4}, "shares_of_the_lowest_empty_state_percent": {"Cr 3d": 80, "F 2p": 10, "the rest": 10}}, "structure": {"cell": {"a": 7.33, "b": 7.333, "c": 10.456}, "sites": [["Fr", "4e", 0, 0.25, 0.6213], ["Zn", "4c", 0.25, 0.25, 0.25], ["Cr", "4a", 0, 0, 0], ["F", "4e", 0, 0.25, 0.3207], ["F", "4e", 0, 0.25, 0.9407], ["F", "16j", 0.1857, 0.0488, 0.122]], "relaxed_in": "r²SCAN+U (U = 1 eV on Cr)", "starting_structure": "a guess, made by putting other elements into another crystal's structure, with its cell estimated from like compounds, by learned potentials and a fit to DFT's volumes"}, "ground_state": {"method": "r²SCAN+U", "program": "our DFT code", "energy_above_hull_meV_per_atom": 0, "magnetic_order": "antiferromagnetic"}, "run_times": {"this_property": ["Our DFT code, r²SCAN+U single point with density of states (18 atoms, 5×5×5 k-mesh, 11×11×11 k-mesh for the density of states, spin-polarised): 65 s on 16 vCPUs (AMD EPYC)."]}}